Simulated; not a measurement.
{"formula": "Ca3Pu2MoN6", "space_group": "C2/m", "property": "relaxed structure and formation energy", "method": {"name": "r²SCAN", "program": "dft", "known_error": "On compounds of Pa to Cm in our tests, with or without rVV10, it missed over 50 measured formation enthalpies by 0.07 to 0.08 eV per atom and 147 volumes by 2.2% on average."}, "notes": ["A learned potential took the relaxation's first steps, and DFT finished it. No distortion of lower symmetry was looked for, except any that an order of spins or orbitals brings, so the crystal may be unstable against one.", "The values with spin–orbit coupling rest on a further run, with no atom moved and the spins started along c. All the others leave it out. With Pa to Cm we haven't tested the coupling's effect on the formation energy against measurement, and it can differ much between functionals and between programs.", "The hull is built from a list of measured and predicted phases of these elements, in the same method. Most of those were relaxed by a learned potential and then loosely by DFT, which in a few left the potential's cell as it was.", "In our tests the cohesive energies of 22 transition metals missed by 0.4 eV per atom on average, and a compound carries its elements' errors in proportion.", "In our tests the cohesive energies of Th to Cm missed by up to 1 eV per atom.", "The density takes Pu's mass number as 244.", "The states at the Fermi level are averaged over about 0.1 eV.", "A label such as Ca1 counts that element's sites, in the structure's order.", "Our list of phases has no other structure of this formula, so none was compared.", "A partly filled 5f shell has several states in r²SCAN, and a calculation can end in one that is up to 0.1 eV per atom above the lowest, with another gap and another ranking of the magnetic orders. In our tests, r²SCAN's volumes for metals with moments on plutonium ran from 6% too small to 10% too large.", "The moments on plutonium are the spins alone, without the orbital moment, which opposes the spin and is usually as large or larger. The real moments on plutonium, and their order, may be quite different, and in many such metals they vanish.", "Plutonium has no stable isotope, so this crystal is radioactive.", "DFT can miss strong correlation in the 5f bands of plutonium, so the real states at the Fermi level may be quite different.", "r²SCAN can give a metal moments that are too large, or that the real one lacks, and can choose the wrong order."], "structure": {"cell": {"a": 5.864, "b": 10.103, "c": 5.912, "beta": 108.82}, "sites": [["Ca", "2a", 0, 0, 0], ["Ca", "4g", 0, 0.3372, 0], ["Pu", "4h", 0, 0.1667, 0.5], ["Mo", "2d", 0, 0.5, 0.5], ["N", "4i", 0.2661, 0, 0.716], ["N", "8j", 0.2306, 0.342, 0.7175]], "relaxed_in": "r²SCAN", "before_relaxation": {"source": "a calculated one from the Alexandria database", "space_group": "C2/m", "cell": {"a": 5.838, "b": 10.116, "c": 5.93, "beta": 109.1}, "sites": [["Ca", "2a", 0, 0, 0], ["Ca", "4g", 0, 0.3369, 0], ["Pu", "4h", 0, 0.167, 0.5], ["Mo", "2d", 0, 0.5, 0.5], ["N", "4i", 0.255, 0, 0.7138], ["N", "8j", 0.2298, 0.3422, 0.7148]]}}, "values": {"formation_energy_eV_per_atom": -1.259, "energy_above_hull_meV_per_atom": 74, "cohesive_energy_eV_per_atom": 5.18, "band_gap_eV": 0.0, "states_at_fermi_level_per_eV_per_atom": 0.28, "unenhanced_sommerfeld_coefficient_mJ_per_K2_per_mol_of_atoms": 0.67, "density_g_per_cm3": 7.9, "volume_Å3_per_atom": 13.82, "magnetic_order": "antiferromagnetic", "kind_of_order_is_decided_in_this_method": true, "net_moment_μB_per_formula_unit": 0.0, "formation_energy_with_spin_orbit_eV_per_atom": -1.278, "band_gap_with_spin_orbit_eV": 0.0, "states_at_fermi_level_with_spin_orbit_per_eV_per_atom": 0.48, "dimensions_of_bonding": 3, "is_polar": false, "nearest_neighbours_Å": {"Mo–N": 2.15, "Pu–N": 2.34, "Ca–N": 2.43}, "neighbours": {"Ca1": "6 N (4 at 2.48 and 2 at 2.64 Å) [CaN₆ octahedron, angles 80 to 100°]", "Ca2": "6 N (2 at 2.43, 2 at 2.47 and 2 at 2.62 Å) [CaN₆ octahedron, angles 80 to 98°]", "Pu": "6 N (2 at 2.34, 2 at 2.35 and 2 at 2.37 Å), 3 Mo (1 at 3.37 and 2 at 3.38 Å) and 3 Pu (1 at 3.37 and 2 at 3.38 Å) [PuN₆ octahedron, angles 80 to 97°]", "Mo": "6 N (2 at 2.15 and 4 at 2.22 Å), 6 Pu (2 at 3.37 and 4 at 3.38 Å) and 6 Ca (4 at 3.38 and 2 at 3.43 Å) [MoN₆ octahedron]", "N1": "1 Mo at 2.15 Å, 2 Pu at 2.37 Å and 3 Ca (2 at 2.43 and 1 at 2.64 Å)", "N2": "1 Mo at 2.22 Å, 2 Pu at 2.34 and 2.35 Å and 3 Ca (1 at 2.47, 1 at 2.48 and 1 at 2.62 Å)"}, "shortest_distances_of_other_pairs_Å": {"Ca–Ca": 3.29, "Ca–Pu": 3.4}, "lowest_mixture_of_other_formulas": [{"formula": "Ca3MoN4", "space_group": "Pmn2_1", "share_of_atoms": 0.444, "formation_energy_eV_per_atom": -1.209, "structure_is_from": "OQMD"}, {"formula": "CaPu3N4", "space_group": "P2/c", "share_of_atoms": 0.444, "formation_energy_eV_per_atom": -1.52, "structure_is_by_analogy": true}, {"formula": "CaMoN2", "space_group": "P6_3/mmc", "share_of_atoms": 0.111, "formation_energy_eV_per_atom": -1.082, "structure_is_by_analogy": true}], "energy_above_that_mixture_meV_per_atom": 74}, "notes_on_the_results": {"notes": ["Through its 6 N, each Ca shares edges with 6 Ca, 4 Pu and 2 Mo, and corners with 4 Pu and 2 Mo. Through its 6 N, Pu shares edges with 6 Ca, 3 Pu and 3 Mo, and corners with 6 Ca. Through its 6 N, Mo shares edges with 6 Ca and 6 Pu, and corners with 6 Ca.", "The formation energy is relative to fcc Ca, distorted δ-Pu (not its usual form, antiferromagnetic in r²SCAN, unlike the real metal), bcc Mo and N₂ molecules."]}, "run_times": {"relaxation_and_ground_state": ["The learned potential PET-OMat, first guess at the structure, which DFT may not use (12 atoms): 8 s on 4 vCPUs (AMD EPYC).", "r²SCAN single point (12 atoms, 4×4×4 k-mesh, spin-polarised): 2.6 min on 4 vCPUs (Intel Xeon).", "r²SCAN single point, 20 runs (spin-polarised): from 24 s (12 atoms, 288 k-points, light settings) to 24 min (24 atoms, 384 k-points) on 16 vCPUs, summing to 55 min.", "r²SCAN relaxation, 3 runs (spin-polarised): from 2.7 min (12 atoms, 294 k-points, 9 steps) to 17 min (24 atoms, 140 k-points, 8 steps) on 16 vCPUs, summing to 34 min.", "r²SCAN single point with band energies (24 atoms, 384 k-points, bands at 234 k-points, spin-polarised): 2.1 min on 16 vCPUs (AMD EPYC).", "r²SCAN single point with density of states (24 atoms, 75 k-points, 600-point k-mesh for the density of states, spin-polarised): 1.8 min on 16 vCPUs (Intel Xeon).", "r²SCAN+SOC single point with density of states (24 atoms, 75 k-points, 600-point k-mesh for the density of states): 25 min on 16 vCPUs (Intel Xeon).", "Together these used 32 vCPU-hours."]}}